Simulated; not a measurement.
{"formula": "CaYCu2", "space_group": "Amm2", "property": "plasma frequency and Fermi velocity", "method": {"name": "r²SCAN", "program": "The DFT code and BoltzTraP2 26.3.1", "known_error": "In our tests on 28 metals, its plasma frequencies missed the measured ones by 13% in the median and were mostly too high, most of all in the magnets Fe and FeSn, at 1.7 and 2.6 times the measured."}, "notes": ["BoltzTraP2 interpolated the bands from 968 irreducible k-points. The sums over the Fermi surface are at 300 K, without spin–orbit coupling. The plasma frequency is Drude's, unscreened. All electrons are taken to have one mean free path λ, which isn't calculated. Correlations that make electrons heavier are left out."], "values": {"plasma_frequency_eV": 3.8, "rms_fermi_velocity_1e5_m_per_s": 4.58, "resistivity_times_mean_free_path_1e-16_ohm_m2": 17.0, "lowest_plasma_frequency_eV": 3.06, "highest_plasma_frequency_eV": 4.37, "resistivity_times_mean_free_path_along_best_axis_1e-16_ohm_m2": 13.3, "resistivity_times_mean_free_path_along_worst_axis_1e-16_ohm_m2": 26.1}, "structure": {"cell": {"a": 4.306, "b": 3.913, "c": 10.632}, "sites": [["Ca", "2a", 0, 0, 0], ["Y", "2b", 0.5, 0, 0.2803], ["Cu", "2a", 0, 0, 0.7109], ["Cu", "2b", 0.5, 0, 0.5807]], "relaxed_in": "r²SCAN", "starting_structure": "a calculated one from the Alexandria database"}, "ground_state": {"method": "r²SCAN", "program": "dft", "energy_above_hull_meV_per_atom": 46, "magnetic_order": "none"}, "notes_on_the_results": {"notes": ["The plasma frequency is 4.37 eV along a, 3.84 along b and 3.06 along c, with a root mean square of 3.80. On their own k-mesh, these sums have 0.59 states per eV and atom at the Fermi level.", "The resistivity times λ is 13.3 × 10⁻¹⁶ Ω m² along a, 16.0 along b and 26.1 along c, with a harmonic mean of 17.0."]}, "run_times": {"this_property": ["r²SCAN single point with band energies, 4 runs (4 atoms, 480 k-points): from 15 s (bands at 150 k-points) to 32 s (bands at 320 k-points) on 4 vCPUs, summing to 98 s.", "r²SCAN single point with band energies (4 atoms, 480 k-points, bands at 968 k-points): 14 s on 16 vCPUs (AMD EPYC).", "BoltzTraP2, band interpolation and Boltzmann transport, 3 runs (4 atoms, 4 bands): from 6 s (150 irreducible k-points) to 6 s (968 irreducible k-points) on 4 vCPUs (AMD EPYC), summing to 18 s.", "Together these used 11 vCPU-minutes."]}}